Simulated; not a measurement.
{"formula": "Pd2VSe6", "space_group": "C2/m", "property": "relaxed structure and formation energy", "method": {"name": "r²SCAN+rVV10", "program": "dft", "known_error": "On layered crystals in our tests, it missed measured formation enthalpies by 0.08 eV per atom and volumes by 1.9% on average. Its competing phases and elements may have used any of our builds. Put on one zero, their energies agreed within 0.13 meV per atom in nine of ten, but about one magnetic run in fifty ended in another state."}, "notes": ["A learned potential took the relaxation's first steps, and DFT finished it. No distortion of lower symmetry was looked for, except any that an order of spins or orbitals brings, so the crystal may be unstable against one.", "The hull is built from a list of measured and predicted phases of these elements, in the same method. Most of those were relaxed by a learned potential and then loosely by DFT, which in a few left the potential's cell as it was.", "In our tests the cohesive energies of 22 transition metals missed by 0.4 eV per atom on average, and a compound carries its elements' errors in proportion.", "The states at the Fermi level are averaged over about 0.1 eV.", "A label such as Se1 counts that element's sites, in the structure's order.", "The formation energy is relative to fcc Pd (ferromagnetic in r²SCAN+rVV10, unlike the real metal; the moments lower that metal by about 10 meV per Pd atom), bcc V and trigonal Se.", "Our list of phases has no other structure of this formula, so none was compared.", "Without a U, r²SCAN+rVV10 can turn an insulating sulfide or selenide with moments into a metal, as r²SCAN did GaV₄S₈ in our tests, though most such metals had no gap in HSE06 either.", "r²SCAN+rVV10 can give a metal moments that are too large, or that the real one lacks, and can choose the wrong order."], "caution": "Some of these results are doubtful; see the notes after them.", "values": {"formation_energy_eV_per_atom": -0.46, "energy_above_hull_meV_per_atom": 41, "cohesive_energy_eV_per_atom": 3.8, "band_gap_eV": 0.0, "states_at_fermi_level_per_eV_per_atom": 0.37, "unenhanced_sommerfeld_coefficient_mJ_per_K2_per_mol_of_atoms": 0.88, "density_g_per_cm3": 6.65, "volume_Å3_per_atom": 20.46, "magnetic_order": "ferromagnetic", "kind_of_order_is_decided_in_this_method": false, "net_moment_μB_per_formula_unit": 1.59, "dimensions_of_bonding": 2, "is_polar": false, "nearest_neighbours_Å": {"Pd–Se": 2.5, "V–Se": 2.53}, "neighbours": {"Pd": "6 Se at 2.50 to 2.53 Å [PdSe₆ octahedron, angles 84 to 95°]", "V": "6 Se at 2.53 Å [VSe₆ octahedron, angles 87 to 93°]", "Se1": "3 Pd (2 at 2.50 and 1 at 2.51 Å)", "Se2": "2 Pd at 2.52 Å and 1 V at 2.53 Å", "Se3": "2 V at 2.53 Å and 1 Pd at 2.53 Å"}, "shortest_distances_of_other_pairs_Å": {"Pd–Pd": 3.64, "V–V": 3.64, "Pd–V": 3.66}, "lowest_mixture_of_other_formulas": [{"formula": "PdSe2", "space_group": "P-3m1", "share_of_atoms": 0.667, "formation_energy_eV_per_atom": -0.323, "structure_is_by_analogy": true}, {"formula": "V5Se8", "space_group": "C2/m", "share_of_atoms": 0.249, "formation_energy_eV_per_atom": -0.987, "structure_is_from": "the Materials Project"}, {"formula": "V2Se9", "space_group": "C2/c", "share_of_atoms": 0.084, "formation_energy_eV_per_atom": -0.471, "structure_is_from": "the Materials Project"}], "energy_above_that_mixture_meV_per_atom": 41}, "structure": {"cell": {"a": 12.4, "b": 3.643, "c": 8.234, "beta": 98.16}, "sites": [["Pd", "4i", 0.332, 0, 0.6713], ["V", "2a", 0, 0, 0], ["Se", "4i", 0.1395, 0, 0.5265], ["Se", "4i", 0.1975, 0, 0.1289], ["Se", "4i", 0.4703, 0, 0.2014]], "relaxed_in": "r²SCAN+rVV10", "before_relaxation": {"source": "a calculated one from the Alexandria database", "space_group": "C2/m", "cell": {"a": 12.63, "b": 3.675, "c": 8.31, "beta": 98.82}, "sites": [["Pd", "4i", 0.3332, 0, 0.6721], ["V", "2a", 0, 0, 0], ["Se", "4i", 0.1415, 0, 0.5276], ["Se", "4i", 0.1945, 0, 0.1255], ["Se", "4i", 0.4692, 0, 0.1991]]}}, "notes_on_the_results": {"notes": ["Through its 6 Se, Pd shares edges with 4 Pd and 2 V. Through its 6 Se, V shares edges with 4 Pd and 2 V.", "The strongest bonds, judged by their lengths, form layers, and the shortest contact between those is Se–Se at 3.21 Å.", "The PdSe₂ in the mixture lies 9 meV per atom below a measured form, which is in space group Pbca (COD 1539273).", "The magnetic order is undecided, since the lowest states are too close to rank with confidence."]}, "run_times": {"relaxation_and_ground_state": ["The learned potential PET-OMat, first guess at the structure, which DFT may not use (9 atoms): 7 s on 4 vCPUs (Intel Xeon).", "r²SCAN+rVV10 single point, 2 runs (9 atoms): 15 s (60 k-points, spin-polarised) and 23 s (200 k-points, light settings) on 4 vCPUs.", "r²SCAN+rVV10 single point, 15 runs (spin-polarised, light settings): from 7 s (9 atoms, 240 k-points) to 1.9 min (36 atoms, 60 k-points) on 16 vCPUs, summing to 7.3 min.", "r²SCAN+rVV10 relaxation, 4 runs (spin-polarised): from 28 s (9 atoms, 200 k-points, 7 steps) to 77 s (18 atoms, 240 k-points, 6 steps) on 16 vCPUs, summing to 3.1 min.", "r²SCAN+rVV10 single point with band energies (9 atoms, 480 k-points, bands at 314 k-points, spin-polarised): 32 s on 16 vCPUs (AMD EPYC).", "Together these used 3.0 vCPU-hours."]}}